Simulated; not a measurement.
{"formula": "MgSeO4", "space_group": "Pnma", "property": "Bader charges", "method": {"name": "r²SCAN, with Bader's analysis of the density", "program": "our DFT code", "known_error": "In our tests on over 100 crystals, our DFT code's and VASP's mean charges of an element differed by 0.01 e in the median, and by about 0.3 e at most, in perchlorates, where our DFT code's match a calculation with all the electrons."}, "notes": ["Sites are numbered by element in the order of the structure's list, and are given only where an element's atoms differ by 0.05 e or more.", "A Bader charge is not an oxidation state: in a salt it's usually smaller, and in an alloy it also counts how the atoms share the space.", "Our own script averages the atoms' charges, and gives any maximum of the density on a bond between two like atoms of a non-metal or metalloid to those atoms.", "The remaining notes are on the crystal's structure and ground state.", "The gap in r²SCAN is typically 20 to 30% too narrow, by our tests."], "structure": {"cell": {"a": 9.035, "b": 6.712, "c": 4.918}, "sites": [["Mg", "4a", 0, 0, 0], ["Se", "4c", 0.1808, 0.25, 0.4756], ["O", "4c", 0.1219, 0.25, 0.7941], ["O", "4c", 0.3644, 0.25, 0.4444], ["O", "8d", 0.1247, 0.0467, 0.3281]], "relaxed_in": "r²SCAN", "starting_structure": "a calculated one from the Materials Project"}, "values": {"mean_charges_e": {"Mg": 1.79, "Se": 3.04, "O": -1.21}, "charges_of_unlike_sites_e": {"O1": -1.2, "O2": -1.25, "O3": -1.19}, "mean_basin_volumes_Å3": {"Mg": 4.9, "Se": 7.9, "O": 15.4}}, "ground_state": {"method": "r²SCAN", "program": "our DFT code", "energy_above_hull_meV_per_atom": 0, "magnetic_order": "none"}, "run_times": {"this_property": ["Our DFT code, r²SCAN single point with Bader charges (24 atoms, 120 k-points): 23 s on 4 vCPUs (AMD EPYC)."]}}